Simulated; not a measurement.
{"formula": "Zr4BS3", "space_group": "Cmmm", "property": "relaxed structure and formation energy", "method": {"name": "r²SCAN", "program": "dft", "known_error": "On compounds other than oxides and halides in our tests, it missed measured formation enthalpies by 0.06 eV per atom and volumes by 1.6% on average. Its competing phases and elements may have used any of our builds. Put on one zero, their energies agreed within 0.13 meV per atom in nine of ten, but about one magnetic run in fifty ended in another state."}, "notes": ["A learned potential took the relaxation's first steps, and DFT finished it. No distortion of lower symmetry was looked for, except any that an order of spins or orbitals brings, so the crystal may be unstable against one.", "The hull is built from a list of measured and predicted phases of these elements, in the same method. Most of those were relaxed by a learned potential and then loosely by DFT, which in a few left the potential's cell as it was.", "In our tests the cohesive energies of 22 transition metals missed by 0.4 eV per atom on average, and a compound carries its elements' errors in proportion.", "The states at the Fermi level are averaged over about 0.1 eV.", "A label such as Zr1 counts that element's sites, in the structure's order.", "Our list of phases has no other structure of this formula, so none was compared."], "values": {"formation_energy_eV_per_atom": -1.551, "energy_above_hull_meV_per_atom": 70, "cohesive_energy_eV_per_atom": 6.28, "band_gap_eV": 0.0, "states_at_fermi_level_per_eV_per_atom": 0.38, "unenhanced_sommerfeld_coefficient_mJ_per_K2_per_mol_of_atoms": 0.9, "density_g_per_cm3": 5.61, "volume_Å3_per_atom": 17.45, "magnetic_order": "none", "dimensions_of_bonding": 3, "is_polar": false, "nearest_neighbours_Å": {"Zr–B": 2.32, "Zr–S": 2.61}, "neighbours": {"Zr1": "2 B at 2.41 Å, 4 S (2 at 2.62 and 2 at 2.79 Å) and 7 Zr (1 at 3.19, 4 at 3.34 and 2 at 3.60 Å) [ZrB₂S₄ octahedron, angles 81 to 97°]", "Zr2": "1 B at 2.32 Å, 5 S (4 at 2.61 and 1 at 2.89 Å) and 8 Zr (4 at 3.34, 2 at 3.60 and 2 at 3.76 Å) [ZrBS₅ octahedron, uneven bonds, angles 84 to 96°]", "B": "6 Zr (2 at 2.32 and 4 at 2.41 Å)", "S1": "6 Zr (4 at 2.79 and 2 at 2.89 Å)", "S2": "6 Zr (4 at 2.61 and 2 at 2.62 Å)"}, "lowest_mixture_of_other_formulas": [{"formula": "ZrS", "space_group": "P-6m2", "share_of_atoms": 0.5, "formation_energy_eV_per_atom": -1.859, "structure_is_by_analogy": true}, {"formula": "Zr2BS", "space_group": "P6_3/mmc", "share_of_atoms": 0.5, "formation_energy_eV_per_atom": -1.382, "structure_is_from": "OQMD"}], "energy_above_that_mixture_meV_per_atom": 70}, "structure": {"cell": {"a": 7.438, "b": 10.417, "c": 3.603}, "sites": [["Zr", "4g", 0.2856, 0, 0], ["Zr", "4j", 0, 0.2776, 0.5], ["B", "2c", 0.5, 0, 0.5], ["S", "2d", 0, 0, 0.5], ["S", "4e", 0.25, 0.25, 0]], "relaxed_in": "r²SCAN", "before_relaxation": {"source": "a calculated one from the Alexandria database", "space_group": "Cmmm", "cell": {"a": 7.459, "b": 10.442, "c": 3.613}, "sites": [["Zr", "4g", 0.285, 0, 0], ["Zr", "4j", 0, 0.2767, 0.5], ["B", "2c", 0.5, 0, 0.5], ["S", "2d", 0, 0, 0.5], ["S", "4e", 0.25, 0.25, 0]]}}, "notes_on_the_results": {"notes": ["Through its 4 S, Zr1 shares edges with 5 Zr, and corners with 10 Zr (Zr–S–Zr 80 to 180°). Through its 5 S, Zr2 shares edges with 8 Zr, and corners with 9 Zr (Zr–S–Zr 80 to 180°). That count leaves out B.", "The formation energy is relative to ω-Zr (lower in r²SCAN than its usual form), α-rhombohedral B and orthorhombic S₈.", "No lower state came from starting with parallel spins."]}, "run_times": {"relaxation_and_ground_state": ["The learned potential PET-MAD, first guess at the structure, which DFT may not use (8 atoms): 10 s on 4 vCPUs (AMD EPYC).", "r²SCAN single point, 5 runs (8 atoms): from 7 s (240 k-points, light settings) to 16 s (660 k-points) on 4 vCPUs (AMD EPYC), summing to 58 s.", "r²SCAN relaxation, 2 runs (8 atoms): 8 s (288 k-points, 5 steps) and 11 s (660 k-points, 4 steps) on 16 vCPUs (AMD EPYC).", "r²SCAN single point with band energies (8 atoms, 324 k-points, bands at 272 k-points): 10 s on 16 vCPUs (AMD EPYC).", "Together these used 12 vCPU-minutes."]}}